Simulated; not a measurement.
{"step": "Pt(MeCp)(CH3)3* + O* → Pt(CH3)3* + cyclo[C(CH3)(O)CHCHCHCH]*", "abbreviations": {"MeCp": "methylcyclopentadienyl, C6H7"}, "face": "Pt(111)", "about": "Part of a network of reactions for the thermal atomic layer deposition of Pt on itself. The slab was cut from the crystal at rev-vdW-DF2's lattice (a = 3.954 Å), and is 6.8 Å thick, with its lowest 50% of atoms held. In rev-vdW-DF2's tests of this slab with Cl, CO and an adatom, a finer k-mesh than the energies' moved an energy of adsorption by up to 0.02 eV (1.5%), a wider cell (where the site was the same) by 0.03 eV (1.7%), and more held layers by 0.04 eV (2.7%), where the percentages are of those energies' mean size.", "method": "Plane-wave PAW DFT in our DFT code. rev-vdW-DF2 made the structures and vibrations, from starts that learned potentials proposed, and r²SCAN+rVV10, optB88-vdW and RPBE are single points on those structures. optB88-vdW is close kin to rev-vdW-DF2, so their agreement shows little, and RPBE has no dispersion, so it binds large fragments too weakly. A star marks what is adsorbed. Each fragment is alone in its cell on a clean face, where a film that grows is crowded and rough. Energies are electronic, with no zero-point energy unless they say so. The slab is Pt100, with its lowest 50 atoms held, in a cell of 1.69 nm² by 27.5 Å, with a dipole correction. Its k-mesh is 2×2 shifted for structures and 2×2 shifted for energies, which are extrapolated from a Gaussian smearing of 0.2 eV. Each energy had a search for lower electronic states. rev-vdW-DF2's also tested for a magnet, and the other methods have spin only where it found one. Wavenumbers are with the slab held still, so by the reduced mass the stretch of a bond to one of its atoms is too low, by up to about half where that atom is much the lighter. Reactants and products are each at their lowest found, and apart, from runs that aren't among those timed here. For a metal complex that any cycle doses, a whole silane, H2, O2, O3 and N2O, that is only among the forms in which it lands from the gas. Atoms count as bonded within 1.22 times the sum of their covalent radii plus 0.1 Å, and hollows of different stacking aren't told apart.", "search": "The learned potential PET-MAD began 64 scans, and refined the lowest. Another learned potential climbed from 32 copies of the lowest tops. DFT tried 1 of the lowest paths, and a lower one may exist. Moves between sites and conformers are taken to be faster than the step. One calculator jumped between all these structures, which is the likely cause of any warning on its trajectory's energy.", "known_errors": ["Against 15 barriers of small molecules on Ru, Rh, Ir and NiAl, derived from measurements (three are those of functionals that match molecular beams, one of them RPBE), the mean absolute error was 0.41 eV (46% of the mean size) in rev-vdW-DF2, 0.50 (55%) in r²SCAN+rVV10, 0.35 (39%) in optB88-vdW and 0.16 (18%) in RPBE. On average rev-vdW-DF2 put the 7 from the gas 0.56 eV (77%) too low, the 5 splittings on the surface 0.29 eV (31%) too low and the 3 recombinations 0.28 eV (22%) too high. In rev-vdW-DF2, 29 differences between them of over 0.2 eV (0.87 on average) were 58% off, and 86% had the right sign. So rev-vdW-DF2 missed our pass mark (0.2 eV and 25%, with differences under 50% off and 85% right in sign). RPBE met it. Trends between faces are barely tested. No measured case had a halogen, a precursor or a large ligand, or was on Mo or a silicide.", "In all 26 whole reactions that were checked against tabulated enthalpies (of metal halides, carbonyls and RuO₄), all four methods put the way from the gaseous precursor to the film too far uphill, by a mean 1.6 to 1.9 eV a molecule (47% to 57% of the mean size). Their spread doesn't show this error, and how it's shared among the steps is unknown.", "A random 162 steps were searched again on PET-MAD alone, about three times as hard and from another seed. In rev-vdW-DF2 its top was over 0.1 eV lower (about 14% of a typical barrier) in 24, and that much higher in 11. Only 10 of the lower ones were converged saddles that lead to the products, and those were at most 0.5 eV lower.", "As a test of the program alone, VASP made r²SCAN+rVV10 single points on the same structures for 1099 steps of smaller fragments without spin. Its barriers differed from our DFT code's by a mean 0.004 eV (0.6% of their mean size), and by at most 0.03."], "outcome": "On the lowest proposed path DFT couldn't converge this step's saddle, so the barrier is only an estimate, which may be too high or too low. The top is no stationary point: DFT relaxed it with its reacting coordinates held where PET-MAD's path was highest, and with springs on any other bond within the adsorbate that was about to part. Its distances from the slab were held too, as a first relaxation slid away from that point or was otherwise unsound. ", "reaction_energy_eV": {"rev-vdW-DF2": -2.09, "r²SCAN+rVV10": -2.23, "optB88-vdW": -2.06, "RPBE": -1.69, "range": "0.54 eV, 27% of their mean size (0.17 eV without RPBE)", "signs": "agree"}, "in_rev-vdW-DF2": {"apart": {"Pt(MeCp)(CH3)3*": "C to 1 Pt (×3)", "O*": "O to 3 Pt", "Pt(CH3)3*": "Pt to 3 Pt", "cyclo[C(CH3)(O)CHCHCHCH]*": "O to 1 Pt; C to 1 Pt (×4)"}, "at_the_top": {"bonds_to_the_slab_Å": {"C19–Pt(s)": [2.21], "C21–Pt(s)": [2.11], "C23–Pt(s)": [2.23], "O27–Pt(s)": [2.03, 2.03, 2.08]}, "own_bonds_Å": {"Pt1–C2": 2.04, "Pt1–C6": 2.05, "Pt1–C10": 2.07, "C14–C18": 1.49, "Pt1–C19": 2.35, "C18–C19": 1.46, "Pt1–C21": 2.26, "C19–C21": 1.52, "Pt1–H22": 1.89, "C21–H22": 1.16, "C21–C23": 1.51, "C18–C25": 1.38, "C23–C25": 1.46}, "bader_charge_e": -0.28, "bader_charges_e": {"Pt1": 0.47, "C2": -0.07, "C6": -0.1, "C10": -0.03, "C14": 0.02, "C18": -0.01, "C19": -0.17, "C21": -0.15, "C23": -0.05, "C25": -0.03, "O27": -0.72}, "work_function_eV": {"clean": 5.94, "with_it": 4.42}, "d_band_centre_of_the_bonded_atoms_when_clean_eV": -2.17, "largest_move_of_a_slab_atom_Å": 0.21, "wavenumbers_cm-1": "51i 14 45 61 79 83 87 106 119 121 129 138 159 178 192 218 222 241 338 344 361 385 390 421 514 539 549 567 586 635 674 766 791 794 809 816 822 834 848 851 875 886 908 951 998 1015 1049 1126 1200 1206 1220 1244 1262 1268 1316 1350 1383 1388 1395 1403 1407 1414 1416 1418 1493 2372 2848 2860 2920 2924 2952 2964 3008 3019 3027 3032 3045 3046 3074 3080 3114"}}, "notes": ["Pt(MeCp)(CH3)3* is taken as it lands from the gas, with no full bond from its Pt to the slab. A form with one may be much lower, and may be the one in which it lands on another face.", "Whatever has over nine atoms other than H is in a wider cell than the rest. Each energy is taken against its own cell's clean slab."], "run_times": ["a search for a fragment's poses with the learned potential PET-MAD (126 atoms): 1,282 s on 16 vCPUs (Intel Xeon).", "a search for a step's saddles with the learned potential PET-MAD (127 atoms): 8,216 s on 16 vCPUs (Intel Xeon).", "rev-vdW-DF2 search for a saddle and its ends in our DFT code, with the learned potential PET-MAD choosing the steps (127 atoms): 16,686 s on 16 vCPUs (Intel Xeon).", "rev-vdW-DF2 relaxation of a slab in our DFT code (100 atoms): 124 s on 16 vCPUs (Intel Xeon).", "rev-vdW-DF2 single point on a slab in our DFT code, with a search for lower electronic states, 3 runs (100 to 127 atoms): 143 to 1,096 s each on 16 vCPUs (AMD EPYC, Intel Xeon).", "r²SCAN+rVV10 single point on a slab in our DFT code, with a search for lower electronic states, 2 runs (100 to 127 atoms): 306 to 629 s each on 16 vCPUs (AMD EPYC, Intel Xeon).", "optB88-vdW single point on a slab in our DFT code, with a search for lower electronic states, 2 runs (100 to 127 atoms): 60 to 283 s each on 16 vCPUs (AMD EPYC, Intel Xeon).", "RPBE single point on a slab in our DFT code, with a search for lower electronic states, 2 runs (100 to 127 atoms): 63 to 179 s each on 16 vCPUs (AMD EPYC, Intel Xeon).", "searches for saddles and their ends with a learned potential, and not DFT (127 atoms): 40 s on one shared H100.", "rev-vdW-DF2 relaxation of a held top in our DFT code, with the learned potential PET-MAD choosing the steps (127 atoms): 681 s on 16 vCPUs (Intel Xeon).", "rev-vdW-DF2 force constants of an adsorbate by finite differences in our DFT code, 5 runs (127 atoms): 1,236 to 2,014 s each on 16 vCPUs (AMD EPYC, Intel Xeon)."]}